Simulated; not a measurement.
{"property": "XPS core-level shifts at a defect", "host": "rutile GeO₂", "formula": "GeO2", "space_group": "P4_2/mnm", "defect": "an interstitial H", "symbol": "H_i(+1)", "charge": 1, "series": ["Core-level shifts of the host's atoms around an interstitial guest in rutile GeO₂"], "method": "Every value is calculated by DFT, and not measured, in the plane-wave PAW program VASP 6.6.1. The cell has 144 sites, on a lattice from r²SCAN in our DFT code, with one mean-value k-point, a cutoff of 410 eV, a finer grid for the density than usual and the PAW files Ge_d_GW, H and O. The start is the lowest state of this charge in an earlier search of many sites, shapes and spins, in r²SCAN and HSE06. Its relaxation is in the meta-GGA r²SCAN, as a closed shell. That state's bonds, charges and core levels are used to choose at most three atoms, within 5.5 Å of the defect. On that structure, r²SCAN, the screened hybrid HSE06 and the GGA PBEsol give each one's binding energy as the difference of two total energies (ΔSCF), without and with a whole core hole. Its electron leaves the cell, the valence electrons relax, and the atoms and the other core electrons are held. The hole has no spin, and there is no spin–orbit coupling. Such an energy holds a constant of the PAW file, so only its shift is given, from a reference in the same supercell. Our own code aligns each cell with the perfect one by its far atoms' core levels, and takes out the potential of a charged defect's images, as Kumagai and Oba's point charges (Phys. Rev. B 89, 195205) in the crystal's calculated static permittivity. Bader charges are from critic2, with the smooth valence density summed in the whole density's basins, so they can differ from all-electron ones. The warm-ups start from neutral atoms' density, which in a charged cell draws a harmless warning from VASP's mixer (BRMIX).", "definitions": "A positive shift is to a higher binding energy. It's that between two peaks of one sample, with one Fermi level, in the limit of few defects. A defect that moves the Fermi level also moves all the peaks together, which isn't counted. A charged defect's own potential is counted, with no screening by free carriers or by a nearby defect of the other sign. The initial-state part is from the Kohn–Sham core level in the ground state, and the screening part is the rest, which is negative where the electrons screen the hole better than at the reference. The final state is the one that an SCF with a closed shell reached, and there are no satellites, widths or intensities. Few atoms lie beside a dilute defect, so a shift doesn't show that its peak could be seen. A small v is a vacancy.", "lab_check": "This method missed its lab check, whose mark was a mean miss of 25%. On 36 shifts of a host's atom with one or two known bonds changed, r²SCAN's mean miss was 0.63 eV, or 56% of the measured shifts' mean size (59% in HSE06 and 52% in PBEsol). Of the 34 that were measured at 0.3 eV or more, it gave 33 the right sign and 1 almost no shift, but it gave the smaller shift of Si–H in silicon the wrong sign. All are lines of O, C, Si, Ge or As, so no metal's line was checked, and none was measured at a lone defect in a bulk crystal. They are of the same bond at a surface, at an interface or in a film, where its strain, screening and charge differ. Our shift was too large in 13 of the 14 where our defect was charged (mostly O–H), and too small in 15 of the 22 where it was neutral. On 6 shifts between two forms of a guest, mostly in heavily doped or implanted samples, r²SCAN's mean miss was 2.55 eV (89%), with every sign right. Most of that miss is from two shifts in SiO₂ between forms of opposite charge, which it made about 2.5 times too large.", "known_error": "In our tests in r²SCAN, a cell about twice as large moved 35 shifts at 16 charged defects by a mean 0.02 eV (1.5% of their mean size) and at most 0.08, and 12 shifts at 6 neutral ones by a mean 0.04 eV (6%) and at most 0.15, at a deep defect in silicon. A cutoff of 600 eV with harder PAW files for the light elements moved 20 shifts by a mean 0.01 eV (0.7%). Like atoms' core levels in the perfect cells differ by up to 0.04 eV, and mostly by under 0.01, so a shift of under 0.1 eV means little. Searching 61 defects again, with three times the random moves, found a lower state at 7 of their 183 stable charges (4%).", "notes": ["H has no core level."], "lines": [{"line": "O 1s", "atom": "O2", "which": "an O that is bonded to H, and is on or near a site of its own, 1.0 Å from the nearest part of the defect", "neighbours_in_r²SCAN": "1 H at 0.99 Å and 3 Ge at 2.01 to 2.06 Å", "Bader_charge_in_r²SCAN_e": -1.3, "against": "the line of O in the perfect crystal", "shift_eV": {"r²SCAN": 2.27, "HSE06": 2.27, "PBEsol": 2.11}, "agreement_between_methods": "The three methods agree on the sign. They span 0.16 eV, or 7% of their mean size.", "parts_in_r²SCAN_eV": {"initial_state": 2.05, "screening": 0.22}, "alignment_and_images_included_in_r²SCAN_eV": 0.29, "reference_sites_in_r²SCAN": [{"neighbours": "3 Ge at 1.88 to 1.91 Å", "Bader_charge_e": -1.29}]}, {"line": "Ge 2p", "atom": "Ge9", "which": "of the Ge at and around the defect, the one with the largest initial-state shift, which is on or near a site of its own, 2.4 Å from the nearest part of the defect", "neighbours_in_r²SCAN": "6 O at 1.83 to 2.01 Å", "Bader_charge_in_r²SCAN_e": 2.58, "against": "the line of Ge in the perfect crystal", "shift_eV": {"r²SCAN": 0.58, "HSE06": 0.59, "PBEsol": 0.55}, "agreement_between_methods": "The three methods agree on the sign. They span 0.04 eV, or 7% of their mean size.", "parts_in_r²SCAN_eV": {"initial_state": 0.59, "screening": -0.01}, "alignment_and_images_included_in_r²SCAN_eV": 0.28, "reference_sites_in_r²SCAN": [{"neighbours": "6 O at 1.88 to 1.91 Å", "Bader_charge_e": 2.58}]}], "structure_in_r²SCAN": {"shape": "One H lies between the sites, with 1 O at 0.99 Å.", "largest_force_eV_per_Å": 0.03, "triplet_above_the_closed_shell_at_this_structure_and_k_point_eV": 3.27, "nearest_and_most_shifted_atoms": {"columns": "atom, x, y and z (Å from the defect's middle), Bader charge (e), and initial-state shift (eV; Ge 2p and O 1s) from its own site in the perfect crystal, or for one of the defect's own atoms from its reference", "rows": ["H1 0.000 0.000 0.000 +0.67 –", "O2 0.608 0.784 0.000 -1.30 +2.05", "O3 -0.954 -1.679 0.000 -1.30 +0.50", "O4 -1.512 0.462 -1.430 -1.30 +0.39", "O5 -1.512 0.462 1.430 -1.30 +0.39", "Ge6 2.211 -0.505 0.000 +2.57 +0.52", "O7 1.232 -1.278 -1.419 -1.29 +0.37", "O8 1.233 -1.279 1.419 -1.29 +0.37", "Ge9 -0.203 1.850 -1.493 +2.58 +0.59", "Ge10 -0.203 1.850 1.494 +2.58 +0.59", "Ge11 -2.424 -0.410 0.000 +2.58 +0.37", "O12 -0.992 2.643 0.000 -1.28 +0.57", "Ge13 -0.142 -2.625 1.439 +2.58 +0.29", "Ge14 -0.142 -2.625 -1.439 +2.58 +0.29", "O15 0.689 0.935 -2.865 -1.29 +0.32", "O16 0.689 0.935 2.865 -1.29 +0.32", "O17 1.198 3.099 1.422 -1.29 +0.43", "O18 3.466 -1.803 0.000 -1.30 +0.54"]}, "primitive_cell_Å": ["0.0000 0.0000 2.8701", "4.4116 0.0000 0.0000", "0.0000 4.4116 0.0000"], "supercell_matrix": [[3, 0, 2], [-3, 2, 0], [-3, 0, 2]], "nearest_image_Å": 12.3}, "run_times": ["r²SCAN relaxation in VASP, with core levels and a triplet's single point (145 atoms): 1,236 s on 16 vCPUs (AMD EPYC).", "r²SCAN relaxation of the perfect cell in VASP, with core levels (144 atoms): 446 s on 16 vCPUs (AMD EPYC).", "r²SCAN single point in VASP, and its Bader charges in critic2, 2 runs (144 to 145 atoms): 413 to 471 s each on 16 vCPUs (AMD EPYC).", "r²SCAN single points without a core hole and with each, in VASP, from a semilocal warm-up, 3 runs (144 to 145 atoms): 334 to 646 s each on 16 vCPUs (Intel Xeon).", "HSE06 single point without a core hole, in VASP, from a semilocal warm-up, 2 runs (144 to 145 atoms): 1,262 to 1,291 s each on 16 vCPUs (AMD EPYC).", "HSE06 single point with a core hole, in VASP, from a semilocal warm-up, 4 runs (144 to 145 atoms): 765 to 1,470 s each on 16 vCPUs (AMD EPYC, Intel Xeon).", "PBEsol single points without a core hole and with each, in VASP, from a semilocal warm-up, 3 runs (144 to 145 atoms): 226 to 353 s each on 16 vCPUs (AMD EPYC).", "PBEsol single point without a core hole, in VASP, from a semilocal warm-up (144 atoms): 263 s on 16 vCPUs (AMD EPYC)."]}